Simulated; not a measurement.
{"formula": "C12H20ClN5", "space_group": "P-1", "property": "spin–orbit splittings at the band edges", "method": {"name": "r²SCAN with spin–orbit coupling", "program": "dft", "known_error": "In our tests on 11 semiconductors with no atom heavier than tellurium, r²SCAN's split-off energies were typically 5% under the measured ones (in Carrier and Wei, arXiv:cond-mat/0403409), while its gaps are usually too narrow, and its spin splittings have had only one test against measurement (Sakano et al., arXiv:1205.3005)."}, "notes": ["The bands, and so the gap, were made self-consistent with spin–orbit coupling, with no atom moved.", "The crystal has an inversion, which with time reversal keeps every level twofold, so no band's spins are split.", "Coordinates of k are in the reciprocal axes of the conventional cell.", "The remaining notes are on the crystal's structure and ground state.", "In a crystal of molecules, the gap in r²SCAN+rVV10 was typically 35 to 45% narrower than by G₀W₀ in our tests."], "values": {"r²SCAN_gap_without_the_coupling_eV": 4.01, "r²SCAN_gap_with_the_coupling_eV": 4.01, "valence_top_at": "near k = (−0.29, 0.21, 0.33)", "conduction_bottom_at": "near k = (−0.25, 0.08, 0.5)", "valence_spin_splitting_meV": 0, "valence_spin_splitting_coefficient_α_eV_Å": 0, "conduction_spin_splitting_meV": 0, "conduction_spin_splitting_coefficient_α_eV_Å": 0}, "structure": {"cell": {"a": 8.603, "b": 8.722, "c": 9.182, "alpha": 90.54, "beta": 110.04, "gamma": 94.83}, "sites": [["C", "2i", 0.0232, 0.138, 0.2204], ["C", "2i", 0.0651, 0.0231, 0.8281], ["C", "2i", 0.0602, 0.272, 0.4684], ["C", "2i", 0.0909, 0.3849, 0.6956], ["C", "2i", 0.219, 0.7802, 0.7276], ["C", "2i", 0.253, 0.0181, 0.8951], ["C", "2i", 0.3127, 0.9386, 0.778], ["C", "2i", 0.317, 0.3333, 0.6463], ["C", "2i", 0.3492, 0.8622, 0.3569], ["C", "2i", 0.378, 0.4148, 0.1723], ["C", "2i", 0.4123, 0.5871, 0.1592], ["C", "2i", 0.4312, 0.7147, 0.4094], ["H", "2i", -0.0002, 0.2104, 0.119], ["H", "2i", 0.0188, 0.0765, 0.9114], ["H", "2i", 0.0323, 0.0931, 0.7256], ["H", "2i", 0.1568, 0.1355, 0.2748], ["H", "2i", 0.248, 0.7052, 0.8271], ["H", "2i", 0.2523, 0.7249, 0.6373], ["H", "2i", 0.2852, 0.9537, 1.0021], ["H", "2i", 0.2587, 0.8473, 0.2394], ["H", "2i", 0.2926, 0.009, 0.6761], ["H", "2i", 0.3152, 0.1344, 0.9261], ["H", "2i", 0.2822, 0.8934, 0.4328], ["H", "2i", 0.296, 0.3642, 0.0604], ["H", "2i", 0.296, 0.6414, 0.1215], ["H", "2i", 0.3184, 0.3912, 0.2584], ["H", "2i", 0.3369, 0.6226, 0.4107], ["H", "2i", 0.4458, 0.9255, 0.8272], ["H", "2i", 0.4416, 0.957, 0.3599], ["H", "2i", 0.473, 0.6094, 0.0741], ["H", "2i", 0.4941, 0.3603, 0.2061], ["H", "2i", 0.4777, 0.2686, 0.4741], ["N", "2i", 0.0155, 0.6689, 0.4381], ["N", "2i", 0.04, 0.7905, 0.67], ["N", "2i", 0.2248, 0.2698, 0.5066], ["N", "2i", 0.2534, 0.3939, 0.7491], ["N", "2i", 0.4835, 0.3373, 0.6925], ["Cl", "2i", 0.0007, 0.4527, 0.8261]], "relaxed_in": "r²SCAN+rVV10", "starting_structure": "a measured one from the Crystallography Open Database"}, "ground_state": {"method": "r²SCAN+rVV10", "program": "dft", "energy_above_hull_meV_per_atom": 157, "magnetic_order": "none"}, "notes_on_the_results": {"notes": ["Without the coupling, neither edge is a threefold level that lies clear of the other bands, so no split-off energy is given.", "The remaining notes are on the crystal's structure and ground state.", "Its volume ends 5% smaller than in the measured structure from which it began. The calculation leaves out thermal and zero-point expansion."]}, "run_times": {"this_property": ["r²SCAN single point, 2 runs (76 atoms): 7 s (18 k-points) and 35 s (75 k-points) on 16 vCPUs.", "r²SCAN single point with band energies, 2 runs (76 atoms, 18 k-points): 16 s (bands at 60 k-points) and 40 s (bands at 78 k-points) on 16 vCPUs.", "r²SCAN+SOC single point with band energies (76 atoms, 18 k-points, with a search for the band edges over many further k-points): 24 s on 16 vCPUs (AMD EPYC).", "Together these used 33 vCPU-minutes."]}}